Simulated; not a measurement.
{"formula": "Sr2CaIrO6", "space_group": "P2_1/c", "property": "dielectric response", "method": {"name": "r²SCAN finite displacements for the vibrations and the Born charges, by forces and Berry phases, and HSE06 perturbation theory for the electronic permittivity, at 0 K, in its magnetic order", "program": "dft", "known_error": "In our tests of this method on magnetic insulators in which HSE06 gave a value, most of them with a U, the electronic permittivity was typically 5% from the measured one (12 crystals, whose mean errors reached 10%), and the static one typically 7% (15, many measured at room temperature, whose mean errors reached 21%), but no tested crystal had a moment on a 4d or 5d metal."}, "notes": ["Perturbation theory here doesn't take r²SCAN with spin, so the electronic permittivity is HSE06's, on the same structure.", "The indices and the reflectance, at normal incidence, hold well below the gap and above the vibrations, and the polarisability is by Clausius and Mossotti's relation. A single permittivity is a mean over directions, and the single index and the reflectance follow from the mean electronic permittivity. The principal indices are listed lowest first, and the birefringence is their spread.", "Tensors have x along a and y in the plane of a and b, and a Born tensor is that of the atom at its site's listed position, with a row for each direction of the field. An element's sites are numbered in the structure's order.", "The listed frequencies are harmonic, at Γ and transverse, with each degenerate set given once. Stability away from Γ wasn't calculated.", "The values leave out spin–orbit coupling.", "The remaining notes are on the crystal's structure and ground state.", "The magnetic orders were compared without spin–orbit coupling, which is strong on Ir, and can change which is lowest.", "r²SCAN can choose the wrong magnetic order, or give one to a crystal that really has none."], "caution": "Some of these results are doubtful; see the notes after them.", "values": {"static_permittivity": 16.3, "electronic_permittivity": 4.74, "ionic_permittivity": 11.5, "refractive_index": 2.18, "principal_refractive_indices": [2.157, 2.173, 2.199], "birefringence": 0.042, "reflectance_below_the_gap": 0.137, "electronic_polarisability_Å3_per_formula_unit": 18.2, "static_permittivity_tensor": [[15.8, 0, -0.1], [0, 16.0, 0], [-0.1, 0, 17.0]], "electronic_permittivity_tensor": [[4.69, 0, -0.08], [0, 4.72, 0], [-0.08, 0, 4.79]], "born_charges_e": [{"site": "Sr", "mean": 2.5, "tensor": [[2.52, -0.14, -0.17], [-0.19, 2.5, 0.13], [0.08, 0.26, 2.46]]}, {"site": "Ca", "mean": 3.4, "tensor": [[3.35, -0.38, 0.53], [0.33, 3.45, 0.02], [-0.48, 0.12, 3.4]]}, {"site": "Ir", "mean": 6.21, "tensor": [[6.24, -0.13, -0.13], [-0.18, 6.19, -0.06], [-0.1, 0.01, 6.22]]}, {"site": "O1", "mean": -2.43, "tensor": [[-1.81, -0.02, -0.57], [-0.08, -1.59, 0.21], [-0.5, 0.2, -3.88]]}, {"site": "O2", "mean": -2.43, "tensor": [[-3.13, 1.11, 0.26], [1.02, -2.46, -0.21], [0.37, -0.18, -1.69]]}, {"site": "O3", "mean": -2.45, "tensor": [[-2.38, -1.06, 0.28], [-1.14, -3.27, 0.42], [0.34, 0.44, -1.7]]}], "infrared_active_frequencies_cm-1": [80, 100, 105, 113, 120, 128, 131, 145, 148, 234, 251, 257, 258, 268, 269, 277, 284, 290, 295, 322, 338, 344, 357, 367, 388, 391, 430, 579, 581, 595, 598, 599, 625], "permittivity_that_each_adds": [0.0, 0.29, 0.15, 0.42, 0.0, 0.25, 1.45, 1.14, 0.97, 0.42, 0.1, 0.11, 0.92, 0.21, 0.74, 0.07, 0.07, 0.04, 0.13, 0.07, 0.01, 0.75, 0.59, 0.71, 0.05, 0.03, 0.01, 0.18, 0.6, 0.58, 0.04, 0.44, 0.0], "other_optical_frequencies_cm-1": [99, 106, 114, 125, 135, 147, 153, 168, 171, 200, 240, 242, 351, 371, 395, 397, 402, 425, 564, 570, 579, 670, 720, 750], "highest_polar_longitudinal_frequency_cm-1": 734}, "structure": {"cell": {"a": 5.751, "b": 5.856, "c": 9.968, "beta": 124.9}, "sites": [["Sr", "4e", 0.2596, 0.0437, 0.7498], ["Ca", "2a", 0, 0, 0], ["Ir", "2d", 0.5, 0, 0.5], ["O", "4e", 0.1931, 0.0231, 0.2717], ["O", "4e", 0.2702, 0.69, 0.0391], ["O", "4e", 0.3585, 0.2312, 0.0445]], "relaxed_in": "r²SCAN", "starting_structure": "a calculated one from the Materials Project"}, "ground_state": {"method": "r²SCAN", "program": "dft", "energy_above_hull_meV_per_atom": 0, "magnetic_order": "antiferromagnetic"}, "notes_on_the_results": {"notes": ["Of the 11.5 that the ions add to the mean permittivity, 1.45 comes from the vibration at 131 cm⁻¹ (kinetic energy 58% Sr, 28% Ir and 10% O), 1.14 from that at 145 cm⁻¹ (63% Sr, 23% Ir and 11% O) and 0.97 from that at 148 cm⁻¹ (63% Sr and 26% Ir). The lowest vibration that adds 0.1 or more is at 100 cm⁻¹ (61% Ir, 20% O and 17% Sr), and adds 0.29. The polar vibrations' mean frequency, weighted by what each adds and taken over inverse squares, is 185 cm⁻¹.", "The lowest optical vibration's kinetic energy is 50% Sr, 33% Ir and 15% O, and the highest one's 100% O.", "Where the gap without exact exchange is narrow or closed, as it is here, HSE06's electronic permittivity can be far off.", "The structure's symmetry forbids piezoelectricity.", "For comparison, the crystal was relaxed again and calculated wholly in PBEsol, with a U of 2.5 eV on Ir. Its volume there is 1.7% smaller. That gives a mean electronic permittivity of 7.22 and a static one of 19.2, with the lowest vibration at 78 cm⁻¹. That relaxation, and any run in PBEsol with phonons or Berry phases, count in this record's times, but not in its values.", "The remaining notes are on the crystal's structure and ground state.", "Without a U, the gap in r²SCAN of a compound with moments on an open d shell can be several times too narrow."]}, "run_times": {"this_property": ["r²SCAN finite-difference Γ-point phonons with their ground state (20 atoms, 150 k-points, spin-polarised): 47 min on 16 vCPUs (AMD EPYC).", "r²SCAN single point with Berry-phase polarisation, 31 runs (20 atoms, 245 k-points, spin-polarised): 2.4 to 8.9 min each on 16 vCPUs, summing to 2.1 h.", "HSE06 single point (20 atoms, 36 k-points, spin-polarised): 59 s on 16 vCPUs (AMD EPYC).", "HSE06 DFPT permittivity and Born charges with their ground state (20 atoms, 36 k-points, spin-polarised): 51 min on 32 vCPUs (AMD EPYC).", "PBEsol+U single point, 8 runs (20 atoms, spin-polarised): from 12 s (24 k-points, light settings) to 26 s (36 k-points) on 4 vCPUs (AMD EPYC), summing to 2.8 min.", "PBEsol+U single point, 2 runs (20 atoms, spin-polarised): 21 s (150 k-points) and 26 s (192 k-points) on 16 vCPUs (AMD EPYC).", "PBEsol+U search for the lowest filling of the orbitals, 2 runs (20 atoms, spin-polarised, light settings): 9 s (8 k-points) and 9 s (12 k-points) on 4 vCPUs (AMD EPYC).", "PBEsol+U relaxation (20 atoms, 72 k-points, spin-polarised, 5 steps): 21 s on 16 vCPUs (AMD EPYC).", "PBEsol+U single point with band energies, 3 runs (20 atoms, 150 k-points, spin-polarised): from 22 s (bands at 15 k-points) to 53 s (bands at 260 k-points) on 16 vCPUs (AMD EPYC), summing to 1.7 min.", "PBEsol+U DFPT Γ-point phonons, permittivity and Born charges with their ground state (20 atoms, 150 k-points, 600-point k-mesh for the field's response in a reduced basis, spin-polarised): 31 min on 32 vCPUs (Intel Xeon).", "Together these used 91 vCPU-hours."]}}